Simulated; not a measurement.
{"formula": "CsH5P2O6", "space_group": "C2/c", "property": "large polarons", "method": {"name": "r²SCAN, by Fröhlich's model and Feynman's solution of it, from the band masses, the Born charges and the vibrations at Γ", "program": "dft", "known_error": "In our tests on six simple semiconductors and halides, the electrons' coupling lay within 20% of the value that follows from measurements in five (listed by Devreese, arXiv:cond-mat/0004497) and was half of it in CuCl (whose measured phonon we took from memory), and holes, edges of d or f bands and compounds of Pb, Bi or Po weren't tested."}, "notes": ["The remaining notes are on the crystal's structure and ground state.", "The gap in r²SCAN is typically 20 to 30% too narrow, by our tests."], "caution": "Some of these results are doubtful; see the notes after them.", "structure": {"cell": {"a": 10.235, "b": 12.148, "c": 6.894, "beta": 119.06}, "sites": [["Cs", "4e", 0, 0.182, 0.25], ["H", "4e", 0, 0.9011, 0.25], ["H", "8f", 0.1396, 0.3449, 0.8696], ["H", "8f", 0.1879, 0.4325, 0.404], ["P", "8f", 0.2329, 0.4049, 0.0609], ["O", "8f", 0.1129, 0.0984, 0.9245], ["O", "8f", 0.1712, 0.4742, 0.518], ["O", "8f", 0.225, 0.3587, 0.2572]], "relaxed_in": "r²SCAN", "starting_structure": "a calculated one from the Materials Cloud three-dimensional crystals database, as copied in the data set Massive Atomic Diversity"}, "values": {"electron_frohlich_coupling": null, "electron_polaron_binding_meV": null, "electron_polaron_mass_m_e": null, "hole_frohlich_coupling": null, "hole_polaron_binding_meV": null, "hole_polaron_mass_m_e": null, "mean_longitudinal_polar_phonon_meV": null}, "ground_state": {"method": "r²SCAN", "program": "dft", "energy_above_hull_meV_per_atom": 19, "magnetic_order": "none"}, "notes_on_the_results": {"notes": ["A vibration at Γ is imaginary, at 417i cm⁻¹, so the crystal would distort. That vibration's kinetic energy is 65% H, 22% O and 12% P. The model can't be solved with that vibration. ε∞, which doesn't depend on the vibrations, is 2.28."]}, "run_times": {"this_property": ["r²SCAN DFPT Γ-point phonons, permittivity and Born charges with their ground state (28 atoms, 36 k-points, further k-points of its own for the field's response): 38 s on 16 vCPUs (AMD EPYC).", "r²SCAN single point with band energies, 2 runs (28 atoms, 36 k-points): 16 s (bands at 105 k-points) and 18 s (bands at 197 k-points) on 16 vCPUs (Intel Xeon).", "r²SCAN single point with band energies (28 atoms, 36 k-points, bands at 1 k-point): 12 s on 4 vCPUs (Intel Xeon).", "Together these used 20 vCPU-minutes."]}}